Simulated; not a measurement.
{"formula": "SnNbS2", "space_group": "P-6m2", "property": "Mössbauer parameters", "of": {"nucleus": "119Sn"}, "method": {"name": "r²SCAN", "program": "dft", "known_error": "In our tests its isomer shifts missed 27 measured ones by 0.12 mm/s on average, and its splittings were typically a quarter off, and too large for tin(II)."}, "notes": ["The parameters are for atoms at rest. Velocities are for the γ ray of 23.87 keV. The splitting has the sign of eQVzz, for the excited level's tabulated quadrupole moment Q of −132 mb (Stone, IAEA, INDC(NDS)-0833, 2021).", "The isomer shift is against CaSnO₃ or SnO₂, from the density at the nucleus by a straight line that is fitted to the measured shifts of 27 sites. How well it ranks similar crystals hasn't been tested.", "Spin–orbit coupling is left out, which can move the gradients at and beside Sn. In our tests it moved some heavy elements' by next to nothing, and Bi's in Bi₂Se₃ by over half."], "values": {"sites": {"Sn": {"isomer_shift_mm_per_s": 3.38, "quadrupole_splitting_mm_per_s": -2.61, "Vzz_1e21_V_per_m2": 31.4, "asymmetry": 0, "Vzz_axis": "along c"}}}, "structure": {"cell": {"a": 3.352, "c": 8.339}, "sites": [["Sn", "1a", 0, 0, 0], ["Nb", "1b", 0, 0, 0.5], ["S", "2h", "1/3", "2/3", 0.3133]], "relaxed_in": "r²SCAN", "starting_structure": "a calculated one from the Alexandria database"}, "ground_state": {"method": "r²SCAN", "program": "dft", "energy_above_hull_meV_per_atom": 106, "magnetic_order": "none"}, "notes_on_the_results": {"notes": ["By Löwdin's projections, Sn's valence shell holds 1.79 s and 1.89 p electrons, of which the p orbital along the axis of Vzz holds 0.41 electrons, and the two across it 0.74 each on average. These counts move charge from anions to cations, so they compare only between sites with like neighbours, and to about 0.03 electron. In our tests such counts followed large changes of a gradient, but not always those of about 10%. In a few test crystals an s electron was worth about +3.6 mm/s of shift, and a p electron −0.4.", "The remaining notes are on the crystal's structure and ground state.", "Another structure of this formula, a measured one (COD 1524323) in space group P6_3/mmc, lies 106 meV per atom below the crystal."]}, "run_times": {"this_property": ["r²SCAN single point with electric field gradients (4 atoms, 15,246 k-points): 22 s on 16 vCPUs (Intel Xeon).", "r²SCAN single point with electric field gradients (4 atoms, 5,760 k-points): 32 s on 4 vCPUs (Intel Xeon).", "r²SCAN single point (4 atoms, 3,200 k-points): 30 s on 4 vCPUs (Intel Xeon).", "Together these used 10 vCPU-minutes."]}}